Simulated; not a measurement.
{"formula": "Ce2SnH2", "space_group": "I4/mmm", "property": "band gap", "method": {"name": "HSE06, without phonons or spin–orbit coupling", "program": "dft", "known_error": "In our tests HSE06 closed several narrow gaps, of up to 0.3 eV, and an optical one of 0.75 eV. A zero can also be false where the real crystal has a lower symmetry."}, "notes": ["The run keeps the crystal's symmetry, so it could miss a gap that needs orbitals or charges to order.", "The remaining notes are on the crystal's structure and ground state.", "r²SCAN leaves the 4f electron of trivalent Ce at the Fermi level, which can make an insulator a metal. A partly filled 4f shell has several states in r²SCAN, and a calculation can end in one that is up to 0.1 eV per atom above the lowest.", "r²SCAN can give a metal moments that are too large, or that the real one lacks, and can choose the wrong order."], "structure": {"cell": {"a": 4.181, "c": 11.165}, "sites": [["Ce", "4e", 0, 0, 0.3492], ["Sn", "2a", 0, 0, 0], ["H", "4d", 0, 0.5, 0.25]], "relaxed_in": "r²SCAN", "starting_structure": "a calculated one from the Open Quantum Materials Database"}, "values": {"band_gap_eV": 0.0}, "ground_state": {"method": "r²SCAN", "program": "dft", "energy_above_hull_meV_per_atom": 0, "band_gap_eV": 0.0, "band_gap_with_spin_orbit_eV": 0.0, "magnetic_order": "antiferromagnetic"}, "notes_on_the_results": {"notes": ["The valence and conduction bands overlap, by at least 0.10 eV."]}, "run_times": {"this_property": ["HSE06 single point with band energies (10 atoms, 147 k-points, bands at 10 k-points, spin-polarised): 5.0 min on 16 vCPUs (AMD EPYC).", "HSE06 single point with band energies (10 atoms, 147 k-points, bands at 10 k-points, spin-polarised): 3.5 min on 32 vCPUs (Intel Xeon).", "PBEsol+U single point, 2 runs (10 atoms, 16 k-points, spin-polarised): 3 to 8 s each on 4 vCPUs.", "PBEsol+U search for the lowest filling of the orbitals (10 atoms, 16 k-points, spin-polarised, light settings): 17 s on 4 vCPUs (Intel Xeon Gold 6455B).", "Together these used 3.2 vCPU-hours."]}}